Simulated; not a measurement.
{"formula": "Zn2Ga3", "space_group": "C2/m", "property": "Bader charges", "method": {"name": "r²SCAN, with Bader's analysis of the density", "program": "our DFT code", "known_error": "In our tests on over 100 crystals, our DFT code's and VASP's mean charges of an element differed by 0.01 e in the median, and by about 0.3 e at most, in perchlorates, where our DFT code's match a calculation with all the electrons."}, "notes": ["A Bader charge is not an oxidation state: in a salt it's usually smaller, and in an alloy it also counts how the atoms share the space.", "Our own script averages the atoms' charges, and gives any maximum of the density on a bond between two like atoms of a non-metal or metalloid to those atoms.", "Electrons between the atoms, as in an electride, count as an atom's unless the density has a maximum there."], "caution": "The crystal's structure or ground state is in some doubt; see the notes after the results.", "values": {"mean_charges_e": {"Zn": 0.06, "Ga": -0.04}, "mean_basin_volumes_Å3": {"Zn": 15.1, "Ga": 17.4}}, "structure": {"cell": {"a": 10.189, "b": 2.651, "c": 7.417, "beta": 124.77}, "sites": [["Zn", "4i", 0.205, 0, 0.8127], ["Ga", "2a", 0, 0, 0], ["Ga", "4i", 0.4023, 0, 0.5872]], "relaxed_in": "r²SCAN", "starting_structure": "a calculated one from the Alexandria database"}, "ground_state": {"method": "r²SCAN", "program": "our DFT code", "energy_above_hull_meV_per_atom": 112, "magnetic_order": "none"}, "notes_on_the_results": {"notes": ["The remaining notes are on the crystal's structure and ground state.", "Another structure of this formula, one from Alexandria in space group C2/m too, with much the same sites, lies 11 meV per atom below the crystal."]}, "run_times": {"this_property": ["Our DFT code, r²SCAN single point with Bader charges (5 atoms, 1,152 k-points): 30 s on 4 vCPUs (AMD EPYC)."]}}